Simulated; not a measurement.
{"material": "amorphous Si₉₄H₆ at 2.192 g/cm³", "family": "covalent amorphous films", "design": {"base": "Si", "second": "H", "second_percent": 6, "third": null, "third_percent": 0, "fourth": null, "fourth_percent": 0, "packing": 95}, "nominal_atomic_percent": {"H": 6.0, "Si": 94.0}, "method": "One cell of this glass, which learned potentials quenched from the melt and DFT then relaxed. One cell's values scatter about the glass's. Springs hindered gas molecules from forming while it was hot, and where there is Si they also hinder any O from bonding to C or H. The density is an input. So fast a quench leaves far more dangling bonds than a real film has, and the composition may really crystallise or unmix. VASP then calculated the cells in r²SCAN+rVV10 at one k-point, without spin. A cell counts as relaxed if no force is over 0.15 eV/Å. A learned potential proposes how the ions follow a strain or a field, and directions in which it slides are pinned. That can leave one cell's modulus a fifth too high. The moduli are Voigt's averages, an upper bound. Neighbours are counted within 0.4 Å of the sum of their covalent radii but not across four-membered rings, and their means are over the atoms other than hydrogen. The mean bond length averages each kind of bond's median, and leaves out bonds to hydrogen. The formation energy is from the elements' crystals and molecules, whose runs had their own cutoff and k-meshes, with no correction. The electrons' responses are plain r²SCAN's. The spectrum is of independent electrons on a finer mesh, with the empty bands raised by HSE06's shift. The index is at 633 nm, from ε∞ in a finite field, with that spectrum's dispersion. A defect's absorption can pull a cell's index below √ε∞.", "check_against_measurements": {"summary": "Against measurements on deposited films, at their measured densities, this method's mean error, and its root-mean-square error in a change, were: Young's modulus 15% high and 31% (9 cases, and 4 with no value); index 31% high and 76% (10 cases, and 7 with no value); dielectric constant κ 4% low and 23% (13 cases, and 1 with no value). Over amorphous materials of all sorts, they were 1% high and 2% for 50 bond lengths, and 1% high and 13% for 53 coordination numbers. The index did no better than predicting no change. No formation energy or thermal conductivity was compared.", "properties": {"Young's modulus": {"bar": "missed, with an error in a change of 31%, against a bar of 22% and 143% for predicting no change", "least_change_taken_as_resolved": "37%"}, "dielectric constant κ": {"bar": "missed, with an error in a change of 23%, against a bar of 15% and 40% for predicting no change", "least_change_taken_as_resolved": "27%"}, "mean bond length": {"bar": "missed, with an error in a change of 2.7% among films, against a bar of 2% and 22% for predicting no change", "least_change_taken_as_resolved": "4%"}, "mean coordination number": {"bar": "missed, with an error in a change of 13% (15% among films), against a bar of 10% and 69% for predicting no change", "least_change_taken_as_resolved": "17%"}}, "failed": {"refractive index": "an error in a change of 76%, against a bar of 3.5% and 18% for predicting no change"}}, "doubts": ["Its gap in r²SCAN is under 0.25 eV on the spectrum's finer mesh, and defect levels often inflate such a cell's ε∞, which here is 13.7."], "atoms_in_the_cell": {"H": 6, "Si": 97}, "density_g_per_cm3": 2.192, "youngs_modulus_gpa": 99.829, "mean_coordination": 3.959, "mean_bond_length_angstrom": 2.366, "formation_energy_ev_per_atom": 0.273, "pressure_gpa": -0.521, "bulk_modulus_gpa": 68.482, "shear_modulus_gpa": 39.708, "electronic_dielectric_constant": 13.741, "hse06_gap_between_levels_at_gamma_ev": 0.569, "failures": [], "structure_from_the_learned_potential": {"cubic_cell_side_angstrom": 12.741, "positions_angstrom": {"H": [[3.899, 10.706, 6.016], [3.006, 11.282, 1.48], [3.155, 11.698, 9.857], [3.338, 8.801, 1.879], [4.175, 11.271, 8.484], [2.628, 10.407, 3.884]], "Si": [[2.936, 0.784, 11.949], [9.935, 4.863, 9.764], [8.534, 9.402, 6.587], [5.757, 6.953, 2.289], [10.419, 3.677, 3.164], [10.734, 8.696, 3.622], [11.129, 8.533, 10.828], [3.538, 7.462, 2.513], [9.611, 7.281, 2.134], [3.069, 1.444, 5.089], [11.802, 7.399, 7.36], [11.348, 6.154, 1.078], [4.086, 3.908, 9.339], [10.522, 2.387, 6.978], [10.422, 10.955, 3.474], [4.997, 0.976, 6.405], [5.566, 1.078, 2.085], [8.717, 11.352, 11.004], [8.206, 1.208, 9.239], [2.698, 0.349, 9.607], [10.477, 1.323, 3.428], [5.114, 1.567, 12.439], [9.624, 12.094, 8.901], [2.879, 7.958, 11.004], [1.649, 9.835, 11.817], [6.146, 7.388, 9.511], [1.852, 2.59, 0.17], [1.0, 12.705, 7.95], [8.811, 5.437, 3.31], [0.813, 3.825, 7.667], [0.257, 9.233, 0.888], [6.804, 4.881, 12.105], [3.149, 11.352, 12.727], [6.695, 10.494, 1.321], [5.866, 2.913, 3.615], [5.468, 10.573, 8.301], [6.723, 8.958, 2.974], [9.802, 9.771, 12.31], [12.684, 5.431, 6.266], [6.148, 5.0, 9.842], [11.588, 1.658, 10.663], [5.229, 8.063, 5.738], [12.705, 10.14, 10.116], [11.075, 0.517, 1.188], [10.754, 4.307, 5.693], [8.202, 2.397, 7.252], [3.606, 3.467, 4.133], [8.206, 8.583, 0.796], [0.267, 8.531, 3.151], [7.632, 6.021, 7.048], [6.418, 11.341, 10.378], [2.869, 4.161, 11.39], [2.597, 7.601, 8.666], [11.612, 3.275, 8.95], [5.824, 5.829, 5.62], [1.079, 1.742, 6.394], [6.72, 9.738, 5.147], [2.728, 5.203, 7.93], [2.168, 5.876, 1.558], [12.718, 4.35, 4.124], [11.918, 12.351, 9.45], [9.267, 6.018, 5.475], [4.262, 12.573, 3.773], [7.559, 12.581, 1.972], [12.464, 7.315, 12.253], [6.116, 0.911, 10.305], [8.641, 12.691, 4.188], [11.765, 1.074, 5.426], [6.543, 5.136, 3.49], [10.255, 8.063, 5.758], [9.426, 11.549, 6.579], [0.809, 10.654, 6.565], [7.974, 4.337, 8.521], [0.208, 6.221, 2.747], [9.279, 1.975, 11.143], [3.487, 5.361, 5.667], [3.112, 3.773, 1.832], [1.761, 9.491, 4.702], [10.784, 3.956, 0.803], [8.123, 7.901, 8.372], [1.823, 6.2, 12.014], [5.231, 11.4, 5.992], [3.177, 7.612, 4.809], [11.259, 10.883, 1.178], [9.086, 4.138, 11.896], [4.766, 3.847, 0.099], [4.495, 1.59, 8.737], [5.273, 10.443, 12.193], [5.158, 8.223, 11.466], [0.667, 8.941, 8.152], [8.96, 0.331, 0.027], [6.997, 1.643, 5.332], [11.548, 11.478, 5.559], [6.548, 7.054, 0.136], [10.232, 7.141, 9.159], [4.719, 8.363, 7.984], [12.269, 2.261, 0.076]]}}, "structure_relaxed_by_dft": {"cubic_cell_side_angstrom": 12.741, "positions_angstrom": {"H": [[3.926, 10.714, 6.014], [3.059, 11.397, 1.5], [3.118, 11.707, 9.872], [3.331, 8.873, 1.846], [4.045, 11.1, 8.645], [2.632, 10.414, 3.914]], "Si": [[2.947, 0.825, 11.906], [9.931, 4.862, 9.781], [8.558, 9.368, 6.601], [5.734, 6.966, 2.285], [10.134, 3.587, 3.104], [10.744, 8.686, 3.638], [11.14, 8.523, 10.872], [3.524, 7.527, 2.474], [9.597, 7.257, 2.178], [3.049, 1.425, 5.032], [11.792, 7.449, 7.441], [11.372, 6.127, 1.177], [4.072, 3.91, 9.326], [10.568, 2.483, 6.864], [10.372, 10.93, 3.469], [5.016, 0.95, 6.358], [5.548, 1.125, 1.982], [8.703, 11.312, 10.981], [8.214, 1.21, 9.178], [2.665, 0.36, 9.58], [10.4, 1.277, 3.404], [5.136, 1.614, 12.343], [9.615, 12.072, 8.9], [2.869, 7.976, 11.016], [1.662, 9.867, 11.838], [6.148, 7.334, 9.505], [1.847, 2.599, 0.177], [0.967, 12.709, 7.933], [8.705, 5.451, 3.356], [0.789, 3.807, 7.7], [0.265, 9.253, 0.904], [6.822, 4.876, 12.109], [3.176, 11.398, 12.725], [6.713, 10.499, 1.325], [5.848, 2.939, 3.561], [5.387, 10.51, 8.402], [6.577, 9.016, 3.016], [9.791, 9.768, 12.315], [12.721, 5.53, 6.385], [6.158, 4.957, 9.839], [11.547, 1.651, 10.65], [5.228, 8.036, 5.734], [12.707, 10.16, 10.16], [11.071, 0.486, 1.168], [10.998, 4.217, 5.318], [8.253, 2.413, 7.183], [3.586, 3.478, 4.123], [8.205, 8.581, 0.802], [0.277, 8.545, 3.162], [7.752, 5.984, 7.029], [6.4, 11.327, 10.394], [2.857, 4.165, 11.384], [2.586, 7.609, 8.678], [11.578, 3.271, 8.927], [5.868, 5.819, 5.682], [1.07, 1.742, 6.365], [6.726, 9.725, 5.206], [2.701, 5.218, 7.923], [2.199, 5.909, 1.508], [0.566, 4.566, 4.404], [11.904, 12.35, 9.462], [9.435, 5.935, 5.489], [4.171, 12.54, 3.612], [7.545, 12.617, 1.938], [12.447, 7.304, 12.32], [6.112, 0.9, 10.215], [8.599, 12.664, 4.17], [11.743, 1.06, 5.408], [6.463, 5.169, 3.517], [10.291, 8.041, 5.771], [9.386, 11.547, 6.561], [0.766, 10.665, 6.572], [7.987, 4.307, 8.525], [0.302, 6.235, 2.804], [9.239, 1.96, 11.137], [3.504, 5.374, 5.666], [3.132, 3.798, 1.817], [1.753, 9.497, 4.73], [10.8, 3.94, 0.855], [8.127, 7.877, 8.376], [1.79, 6.205, 11.982], [5.281, 11.343, 6.179], [3.177, 7.621, 4.788], [11.243, 10.864, 1.17], [9.093, 4.119, 11.923], [4.768, 3.881, 0.074], [4.456, 1.596, 8.674], [5.279, 10.419, 12.208], [5.157, 8.198, 11.458], [0.67, 8.982, 8.197], [8.945, 0.304, 0.005], [7.004, 1.684, 5.27], [11.517, 11.468, 5.534], [6.553, 7.047, 0.14], [10.223, 7.149, 9.209], [4.716, 8.304, 7.983], [12.259, 2.251, 0.064]]}}, "run_times": ["melt and quenches on learned NEPs in LAMMPS, and an anneal on PET-MAD-S 1.6, 6 runs (102 to 103 atoms): 4,016 to 4,955 s each on 4 vCPUs (AMD EPYC).", "r²SCAN+rVV10 relaxation in VASP, 6 runs (102 to 103 atoms): 247 to 619 s each on 16 vCPUs (AMD EPYC).", "r²SCAN response to a field in VASP, with no result, 3 runs: 35 to 88 s each on 16 vCPUs (AMD EPYC, Intel Xeon).", "r²SCAN+rVV10 elastic constants in VASP, 6 runs (102 to 103 atoms): 446 to 974 s each on 16 vCPUs (AMD EPYC, Intel Xeon).", "HSE06 levels in VASP, 4 runs (102 to 103 atoms): 62 to 459 s each on 16 vCPUs (AMD EPYC).", "r²SCAN optical spectrum in VASP, 4 runs (102 to 103 atoms): 207 to 531 s each on 16 vCPUs (AMD EPYC, Intel Xeon).", "r²SCAN response to a field in VASP (103 atoms): 1,248 s on 16 vCPUs (AMD EPYC).", "r²SCAN+rVV10 force constants in VASP (103 atoms): 535 s on 16 vCPUs (AMD EPYC)."]}